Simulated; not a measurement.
{"formula": "FrFe(SeO4)2", "space_group": "R-3", "property": "orbital make-up of the electronic states", "method": {"name": "r²SCAN+U (U = 2.5 eV on Fe), with Löwdin's projections of the states", "program": "our DFT code", "known_error": "In our tests on eleven compounds of Cr to Ni, VASP's U, which acts on other orbitals than our DFT code's, gave the d states 1 to 9 points more of the valence edge, in one made the lowest empty state another band's, and moved the d states' centre up by up to 0.4 eV and the anion's p down by up to 0.6 in the five where those were compared, while another choice of orbitals often changes a share by 10 to 60% of itself."}, "notes": ["Our DFT code projects the states on free atoms' orbitals, made orthogonal by Löwdin's method, and our own script averages over energy, so counts and shares are approximate.", "A shell's centre is the mean energy of the middle 80% of its filled states, over all its element's atoms, and its marks are the means around their 10% and 90% points. Its count includes its share of the bonds, so a formally empty shell has one too.", "What a shell has below the lowest energy that is counted, as in the 2s bands of N, O and F, is left out, so its count can be short.", "Energies are from the valence-band top, and states are counted down to −12 eV. A shell may have gaps between its marks, so its centre is a mean and needn't be a level. Weight in a distant band can pull a mark far out, and the centre too.", "The U lowers the filled states of the shell that it acts on and raises the empty ones, so these figures depend on its size.", "The shares of the highest filled and the lowest empty state are means over any states that are degenerate with them. Those within 0.3 eV can differ, since a flatter band nearby can outweigh that state.", "The rest of the states lies in shells that aren't named, such as most elements' outer s, or in no orbital, as between the atoms. Most metals' empty p shells aren't projected on, so their neighbours' counts and shares take in part of that weight.", "These states are calculated without spin–orbit coupling, which would split Se 4p.", "The remaining notes are on the crystal's structure and ground state.", "Rough estimates, from structures that learned potentials relaxed, put some other structures of this formula higher, and DFT didn't calculate them.", "Nearly all the compounds of Fr from which the hull is built are copies of like elements' compounds, so a missing competing phase is likelier than usual.", "In our tests on oxides, the gap in r²SCAN with a U missed measured ones by 0.5 eV on average, and was about as often too wide as too narrow.", "r²SCAN+U can choose the wrong magnetic order, or give one to a crystal that really has none."], "caution": "The crystal's structure or ground state is in some doubt; see the notes after the results.", "structure": {"cell": {"a": 5.056, "c": 27.849}, "sites": [["Fr", "3a", 0, 0, 0], ["Fe", "3b", 0, 0, 0.5], ["Se", "6c", 0, 0, 0.2281], ["O", "6c", 0, 0, 0.2863], ["O", "18f", 0.0076, 0.3751, 0.8757]], "relaxed_in": "r²SCAN+U (U = 2.5 eV on Fe)", "starting_structure": "a guess, made by putting other elements into another crystal's structure, with its cell estimated from like compounds, by learned potentials and a fit to DFT's volumes"}, "values": {"filled_shells": {"Fe 3d": {"electrons_per_atom": 5.6, "centre_eV": -5.53, "lower_mark_eV": -7.3, "upper_mark_eV": -1.7}, "Se 4p": {"electrons_per_atom": 1.4, "centre_eV": -5.21, "lower_mark_eV": -6.7, "upper_mark_eV": -2.7}, "O 2p": {"electrons_per_atom": 4.9, "centre_eV": -2.14, "lower_mark_eV": -6.3, "upper_mark_eV": -0.3}}, "shares_within_0.3_eV_of_the_valence_band_top_percent": {"O 2p": 93, "Fe 3d": 4, "the rest": 3}, "shares_within_0.3_eV_of_the_conduction_band_bottom_percent": {"Fe 3d": 89, "O 2p": 8, "Se 4p": 1, "the rest": 2}, "shares_of_the_highest_filled_state_percent": {"O 2p": 92, "Fe 3d": 6, "the rest": 2}, "shares_of_the_lowest_empty_state_percent": {"Fe 3d": 86, "O 2p": 9, "Se 4p": 1, "the rest": 5}}, "ground_state": {"method": "r²SCAN+U", "program": "our DFT code", "energy_above_hull_meV_per_atom": 0, "magnetic_order": "antiferromagnetic", "kind_of_order_is_decided_in_this_method": false}, "notes_on_the_results": {"notes": ["The remaining notes are on the crystal's structure and ground state.", "The magnetic order is undecided, since the lowest states are too close to rank with confidence.", "The gap depends on the order: in r²SCAN+U and on the same k-points, another state, with a net moment of 5.0 μB per formula unit, has a gap that is 0.10 eV narrower."]}, "run_times": {"this_property": ["Our DFT code, r²SCAN+U single point with density of states (24 atoms, 45 k-points, 504-point k-mesh for the density of states, spin-polarised): 2.0 min on 16 vCPUs (AMD EPYC)."]}}